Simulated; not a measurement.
{"material": "Pd(111) on YOF(0001) (rhombohedral oxyfluoride structure)", "family": "metal films on oxides and halides", "design": {"metal": "Pd(111)", "substrate": "YOF(0001)"}, "interface": "Pd(111) on YOF(0001) (rhombohedral oxyfluoride structure)", "metal_structure": "fcc", "model": "A clean film on a clean face, at 0 K. It is strained to a common cell with at least six of its atoms to a layer, and never to a smaller one or a multiple of that, even where the two lattices match, so it usually meets the face at many different sites. The work of adhesion is the work to part them, or twice the metal's surface energy if that is less. The contact angle follows from it by the Young–Dupré equation.", "method": "r²SCAN+rVV10 with PAW at 450 eV, in the DFT code. The learned potential PET-MAD searched for the face's reconstruction and the film's placing, and DFT relaxed the lowest that it found, with the ceramic's lower half held and the film's outer layers rigid. There is no dipole correction. Each material's crystal and surface energy, and an insulator's band edges, were calculated once beforehand, and aren't among this design's timed runs.", "check_against_measurements": {"summary": "The work of adhesion was compared with published wetting, mostly read at second hand (Harding 1970, Ogino 1973, Li 1992, Gladkikh 2015, and others). Nearly all is of liquid drops, whose works were divided by 0.78, the median ratio of the liquids' measured tensions to the calculated surface energies. On 46 pairs, changes were 0.73 J/m² off, against 0.84 for predicting none, but changes of substrate alone were no better than predicting none, and Fe, Co and Ni on silica came out about 1 J/m² too low. So the least change is supported only for a change of metal. A single contact angle, fitted to all pairs, does better, at 0.60. Pairs that reacted in the laboratory were left out, though some are allowed here, such as Ti on MgO. The angle was not scored, and the height and the barrier are unchecked. Three pairs that were found later, on Y₂O₃ and BaTiO₃, were missed by 0.4 to 0.6 J/m², and leave those figures nearly as they are. Only 16 of the listed crystals were compared, so the rest are unchecked, as are films of Sb, Bi and compounds.", "properties": {"work of adhesion": {"bar": "missed, with an error in a change of 0.73 J/m² where at most 0.45 was allowed, and 73% of signs right where 80% were needed", "least_change_taken_as_resolved": "0.8 J/m²"}}, "failed": {"a work of adhesion's change between two substrates": "an error in a change of 0.68 J/m², against a bar of 0.45 and 0.60 for predicting no change"}}, "work_of_adhesion_J_per_m2": 0.6, "work_to_part_J_per_m2": 0.6, "work_to_part_before_sides_relax_J_per_m2": 0.61, "work_to_part_by_PET_MAD_J_per_m2": 0.36, "given_back_as_sides_relax_J_per_m2": {"film": 0.0, "ceramic": 0.01}, "contact_angle_degrees": 133, "metal_surface_energy_J_per_m2": 1.89, "ceramic_surface_energy_mean_of_both_faces_J_per_m2": 0.68, "first_layer_above_highest_ceramic_atom_angstrom": 2.43, "first_layer_to_nearest_ceramic_atom": {"Pd–F": {"least_angstrom": 2.43, "mean_angstrom": 2.81, "film_atoms": 13, "film_atoms_near_the_least": 5, "near_means_within_angstrom": 0.35}, "Pd–Y": {"least_angstrom": 3.5, "mean_angstrom": 3.75, "film_atoms": 13, "film_atoms_near_the_least": 9, "near_means_within_angstrom": 0.35}, "Pd–O": {"least_angstrom": 4.06, "mean_angstrom": 4.27, "film_atoms": 13, "film_atoms_near_the_least": 12, "near_means_within_angstrom": 0.35}}, "in_the_top_angstrom_of_a_cell_of_the_bare_face": "1 F", "area_angstrom2": 86.9, "film_principal_strains": [0.0096, 0.0096], "angle_as_laid_between_film_shortest_in_plane_bond_and_face_shortest_repeat_degrees": 5.2, "k_mesh": [3, 3, 1], "electron_barrier_with_HSE06_edges_eV": 3.79, "ceramic_HSE06_gap_on_its_mesh_eV": 6.66, "barrier_range_over_the_middle_atoms_eV": 0.08, "barrier_definition": "The bulk's HSE06 conduction edge, lined up on the electrostatic potential at the slab's middle atoms, less the slab's r²SCAN+rVV10 Fermi level. The range is the span of those atoms' line-ups. That span is between single sites of a thin, relaxed slab, and isn't the mean's error. In 173 test designs the innermost atoms alone moved the mean by at most about 0.25 eV.", "bulk_HSE06_and_r2SCAN_edges_seconds_on_16_CPUs": 13, "crystals": ["YOF is indexed in R-3m, with a = 3.786 Å, c = 18.834 Å, as DFT relaxed it. It started from the Crystallography Open Database's entry 2106385, which PET-MAD relaxed first."], "structure_relaxed_by_PET_MAD": {"cell_angstrom": [[-1.893, 9.836, 0.0], [-7.572, -6.558, 0.0], [0.0, 0.0, 31.354]], "elements": ["F", "F", "F", "F", "F", "F", "F", "Y", "Y", "Y", "Y", "Y", "Y", "Y", "O", "O", "O", "O", "O", "O", "O", "O", "O", "O", "O", "O", "O", "O", "Y", "Y", "Y", "Y", "Y", "Y", "Y", "F", "F", "F", "F", "F", "F", "F", "F", "F", "F", "F", "F", "F", "F", "Y", "Y", "Y", "Y", "Y", "Y", "Y", "O", "O", "O", "O", "O", "O", "O", "O", "O", "O", "O", "O", "O", "O", "Y", "Y", "Y", "Y", "Y", "Y", "Y", "F", "F", "F", "F", "F", "F", "F", "Pd", "Pd", "Pd", "Pd", "Pd", "Pd", "Pd", "Pd", "Pd", "Pd", "Pd", "Pd", "Pd", "Pd", "Pd", "Pd", "Pd", "Pd", "Pd", "Pd", "Pd", "Pd", "Pd", "Pd", "Pd", "Pd", "Pd", "Pd", "Pd", "Pd", "Pd", "Pd", "Pd", "Pd", "Pd", "Pd", "Pd", "Pd", "Pd", "Pd", "Pd", "Pd", "Pd", "Pd", "Pd", "Pd", "Pd", "Pd", "Pd", "Pd", "Pd", "Pd"], "positions_angstrom": [[-7.573, -0.001, 5.5], [-5.68, 3.278, 5.5], [-3.787, 6.556, 5.5], [-5.68, -3.28, 5.5], [-3.787, -0.001, 5.5], [-1.894, 3.278, 5.5], [-1.894, 9.835, 5.5], [-5.68, 1.092, 6.562], [-3.786, 4.37, 6.562], [-1.894, 7.649, 6.562], [-3.786, -2.187, 6.562], [-1.894, 1.092, 6.562], [-7.572, -2.187, 6.562], [-7.572, 4.37, 6.562], [-3.787, 2.185, 7.126], [-1.894, 5.464, 7.126], [-7.573, 2.185, 7.126], [-1.894, -1.094, 7.126], [-7.573, -4.373, 7.126], [-5.68, -1.094, 7.126], [-5.68, 5.464, 7.126], [-5.679, 1.092, 8.813], [-3.786, 4.371, 8.813], [-1.893, 7.65, 8.813], [-3.786, -2.187, 8.813], [-1.893, 1.092, 8.813], [-7.572, -2.187, 8.813], [-7.572, 4.371, 8.813], [-3.786, 2.185, 9.375], [-1.893, 5.464, 9.375], [-7.572, 2.185, 9.375], [-1.893, -1.094, 9.375], [-7.572, -4.372, 9.375], [-5.679, -1.094, 9.375], [-5.679, 5.464, 9.375], [-7.572, 0.0, 10.426], [-5.679, 3.279, 10.426], [-3.786, 6.558, 10.426], [-5.679, -3.279, 10.426], [-3.786, 0.0, 10.426], [-1.893, 3.279, 10.426], [0.0, 0.0, 10.426], [-3.787, 2.185, 11.838], [-1.887, 5.463, 11.835], [-7.573, 2.186, 11.835], [-1.894, -1.093, 11.831], [-7.571, -4.364, 11.834], [-5.683, -1.094, 11.834], [-5.68, 5.468, 11.836], [-7.58, -0.004, 12.885], [-5.682, 3.278, 12.87], [-3.79, 6.561, 12.874], [-5.678, -3.271, 12.883], [-3.788, 0.004, 12.877], [-1.886, 3.277, 12.878], [-1.892, 9.833, 12.874], [-5.688, 1.086, 13.448], [-3.782, 4.372, 13.437], [-1.9, 7.647, 13.447], [-3.787, -2.177, 13.451], [-1.886, 1.089, 13.443], [-7.569, -2.185, 13.466], [-7.576, 4.377, 13.443], [-7.59, 0.006, 15.165], [-5.68, 3.28, 15.129], [-3.794, 6.56, 15.144], [-5.666, -3.276, 15.16], [-3.78, 0.016, 15.146], [-1.893, 3.269, 15.147], [-1.886, 9.824, 15.145], [-5.685, 1.094, 15.706], [-3.786, 4.371, 15.688], [-1.91, 7.648, 15.718], [-3.784, -2.168, 15.718], [-1.88, 1.087, 15.707], [-7.571, -2.189, 15.735], [-7.572, 4.372, 15.699], [-3.812, 2.203, 16.784], [-1.931, 5.435, 16.779], [-7.541, 2.219, 16.793], [-1.895, -1.09, 16.766], [-7.564, -4.385, 16.76], [-5.675, -1.065, 16.755], [-5.656, 5.432, 16.788], [-11.371, 0.67, 19.142], [-12.536, 3.18, 19.151], [-14.143, 0.921, 19.172], [-15.745, -1.344, 19.156], [-9.772, 2.935, 19.149], [-13.685, 5.704, 19.096], [-15.304, 3.418, 19.148], [-16.899, 1.167, 19.196], [-10.918, 5.458, 19.16], [-12.983, -1.592, 19.102], [-16.476, 5.941, 19.104], [-10.495, 10.242, 19.166], [-12.076, 7.988, 19.128], [-9.918, 1.338, 21.402], [-11.084, 3.862, 21.403], [-12.684, 1.588, 21.405], [-14.29, -0.688, 21.391], [-15.886, -2.957, 21.386], [-12.252, 6.392, 21.372], [-13.846, 4.117, 21.379], [-15.448, 1.842, 21.422], [-9.483, 6.128, 21.419], [-13.419, 8.903, 21.37], [-15.015, 6.632, 21.33], [-16.607, 4.362, 21.389], [-10.649, 8.656, 21.414], [-8.463, 2.013, 23.607], [-9.628, 4.535, 23.607], [-11.229, 2.265, 23.607], [-12.831, -0.005, 23.607], [-14.433, -2.275, 23.607], [-10.792, 7.057, 23.607], [-12.394, 4.787, 23.607], [-13.996, 2.517, 23.607], [-15.598, 0.248, 23.607], [-11.957, 9.579, 23.607], [-13.559, 7.309, 23.607], [-15.161, 5.04, 23.607], [-16.763, 2.77, 23.607], [-11.375, 0.668, 25.854], [-12.54, 3.19, 25.854], [-14.142, 0.92, 25.854], [-15.743, -1.35, 25.854], [-9.773, 2.938, 25.854], [-13.705, 5.712, 25.854], [-15.307, 3.442, 25.854], [-16.908, 1.172, 25.854], [-10.938, 5.46, 25.854], [-12.977, -1.602, 25.854], [-16.472, 5.964, 25.854], [-10.501, 10.252, 25.854], [-12.103, 7.982, 25.854]]}, "structure_relaxed_by_DFT": {"cell_angstrom": [[-1.893, 9.836, 0.0], [-7.572, -6.558, 0.0], [0.0, 0.0, 31.354]], "elements": ["F", "F", "F", "F", "F", "F", "F", "Y", "Y", "Y", "Y", "Y", "Y", "Y", "O", "O", "O", "O", "O", "O", "O", "O", "O", "O", "O", "O", "O", "O", "Y", "Y", "Y", "Y", "Y", "Y", "Y", "F", "F", "F", "F", "F", "F", "F", "F", "F", "F", "F", "F", "F", "F", "Y", "Y", "Y", "Y", "Y", "Y", "Y", "O", "O", "O", "O", "O", "O", "O", "O", "O", "O", "O", "O", "O", "O", "Y", "Y", "Y", "Y", "Y", "Y", "Y", "F", "F", "F", "F", "F", "F", "F", "Pd", "Pd", "Pd", "Pd", "Pd", "Pd", "Pd", "Pd", "Pd", "Pd", "Pd", "Pd", "Pd", "Pd", "Pd", "Pd", "Pd", "Pd", "Pd", "Pd", "Pd", "Pd", "Pd", "Pd", "Pd", "Pd", "Pd", "Pd", "Pd", "Pd", "Pd", "Pd", "Pd", "Pd", "Pd", "Pd", "Pd", "Pd", "Pd", "Pd", "Pd", "Pd", "Pd", "Pd", "Pd", "Pd", "Pd", "Pd", "Pd", "Pd", "Pd", "Pd"], "positions_angstrom": [[-7.573, -0.001, 5.5], [-5.68, 3.278, 5.5], [-3.787, 6.556, 5.5], [-5.68, -3.28, 5.5], [-3.787, -0.001, 5.5], [-1.894, 3.278, 5.5], [-1.894, 9.835, 5.5], [-5.68, 1.092, 6.562], [-3.786, 4.37, 6.562], [-1.894, 7.649, 6.562], [-3.786, -2.187, 6.562], [-1.894, 1.092, 6.562], [-7.572, -2.187, 6.562], [-7.572, 4.37, 6.562], [-3.787, 2.185, 7.126], [-1.894, 5.464, 7.126], [-7.573, 2.185, 7.126], [-1.894, -1.094, 7.126], [-7.573, -4.373, 7.126], [-5.68, -1.094, 7.126], [-5.68, 5.464, 7.126], [-5.679, 1.092, 8.813], [-3.786, 4.371, 8.813], [-1.893, 7.65, 8.813], [-3.786, -2.187, 8.813], [-1.893, 1.092, 8.813], [-7.572, -2.187, 8.813], [-7.572, 4.371, 8.813], [-3.786, 2.185, 9.375], [-1.893, 5.464, 9.375], [-7.572, 2.185, 9.375], [-1.893, -1.094, 9.375], [-7.572, -4.372, 9.375], [-5.679, -1.094, 9.375], [-5.679, 5.464, 9.375], [-7.572, 0.0, 10.426], [-5.679, 3.279, 10.426], [-3.786, 6.558, 10.426], [-5.679, -3.279, 10.426], [-3.786, 0.0, 10.426], [-1.893, 3.279, 10.426], [0.0, 0.0, 10.426], [-3.785, 2.184, 11.795], [-1.89, 5.464, 11.794], [-7.574, 2.184, 11.794], [-1.894, -1.093, 11.792], [-7.572, -4.369, 11.793], [-5.681, -1.095, 11.794], [-5.68, 5.467, 11.794], [-7.576, -0.002, 12.838], [-5.68, 3.278, 12.832], [-3.788, 6.559, 12.835], [-5.679, -3.276, 12.838], [-3.785, 0.002, 12.835], [-1.891, 3.276, 12.837], [-1.892, 9.834, 12.835], [-5.682, 1.089, 13.398], [-3.784, 4.372, 13.395], [-1.897, 7.649, 13.403], [-3.787, -2.181, 13.403], [-1.889, 1.09, 13.401], [-7.572, -2.187, 13.41], [-7.575, 4.374, 13.398], [-7.582, 0.004, 15.094], [-5.679, 3.279, 15.077], [-3.793, 6.557, 15.088], [-5.671, -3.279, 15.094], [-3.783, 0.01, 15.088], [-1.897, 3.27, 15.09], [-1.89, 9.829, 15.09], [-5.683, 1.092, 15.645], [-3.786, 4.37, 15.641], [-1.9, 7.647, 15.655], [-3.786, -2.177, 15.654], [-1.886, 1.09, 15.652], [-7.572, -2.188, 15.66], [-7.572, 4.372, 15.647], [-3.81, 2.197, 16.688], [-1.91, 5.449, 16.669], [-7.551, 2.204, 16.683], [-1.897, -1.095, 16.668], [-7.566, -4.376, 16.662], [-5.679, -1.079, 16.661], [-5.667, 5.44, 16.686], [-11.375, 0.672, 19.121], [-12.535, 3.187, 19.125], [-14.144, 0.926, 19.14], [-15.748, -1.348, 19.124], [-9.773, 2.933, 19.129], [-13.693, 5.704, 19.076], [-15.308, 3.429, 19.123], [-16.906, 1.169, 19.161], [-10.926, 5.457, 19.128], [-12.982, -1.591, 19.077], [-16.481, 5.951, 19.082], [-10.504, 10.244, 19.139], [-12.09, 7.985, 19.106], [-9.921, 1.336, 21.365], [-11.08, 3.862, 21.363], [-12.683, 1.593, 21.365], [-14.282, -0.686, 21.355], [-15.879, -2.956, 21.352], [-12.253, 6.386, 21.343], [-13.847, 4.123, 21.348], [-15.448, 1.847, 21.378], [-9.478, 6.125, 21.375], [-13.42, 8.899, 21.341], [-15.012, 6.634, 21.309], [-16.611, 4.368, 21.356], [-10.653, 8.651, 21.374], [-8.461, 2.011, 23.564], [-9.626, 4.533, 23.564], [-11.228, 2.263, 23.564], [-12.83, -0.007, 23.564], [-14.431, -2.277, 23.564], [-10.791, 7.055, 23.564], [-12.393, 4.785, 23.564], [-13.994, 2.515, 23.564], [-15.596, 0.245, 23.564], [-11.956, 9.577, 23.564], [-13.558, 7.307, 23.564], [-15.159, 5.037, 23.564], [-16.761, 2.767, 23.564], [-11.373, 0.666, 25.811], [-12.538, 3.188, 25.811], [-14.14, 0.918, 25.811], [-15.742, -1.352, 25.811], [-9.772, 2.935, 25.811], [-13.703, 5.71, 25.811], [-15.305, 3.44, 25.811], [-16.907, 1.17, 25.811], [-10.936, 5.458, 25.811], [-12.975, -1.604, 25.811], [-16.47, 5.962, 25.811], [-10.5, 10.25, 25.811], [-12.101, 7.98, 25.811]]}, "run_times": ["search of a film's placings with PET-MAD (136 atoms): 61 s on 16 vCPUs (AMD EPYC).", "r²SCAN+rVV10 relaxation of a slab, 5 runs (52 to 136 atoms): 50 to 489 s each on 16 vCPUs (AMD EPYC).", "r²SCAN+rVV10 levels of a slab (136 atoms): 107 s on 16 vCPUs (AMD EPYC)."]}